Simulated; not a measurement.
{"formula": "ScRh2Sn", "space_group": "P4/mmm", "property": "optical response and colour of a metal", "method": {"name": "r²SCAN", "program": "dft", "known_error": "In our tests on 21 metals, its reflectance near 633 nm missed the measured one by 4 percentage points in the median, but by 19 to 28 in copper, TiN and AuAl₂, and in an earlier test by 38 in VN."}, "notes": ["The spectrum is that of independent particles, without local fields or spin–orbit coupling. The free electrons' damping isn't calculated, but taken as 0.1 eV. The transitions between bands are smeared by 0.1 eV, and their lifetimes, which would smooth peaks and dips, are left out.", "A reflectance is a flat surface's at normal incidence, and the colour is that of its mirror reflection in daylight. They and ε are means over polarisations. The film is free-standing and has that mean ε, and the sunlight is AM1.5G. The sphere is far smaller than the wavelength, and a value for a range is a mean over photon energy. The dip is the lowest clear local minimum from 390 to 750 nm, and its place is only rough.", "The lowest plasmon is taken as the first energy at which ε₁ rises through zero with an ε₂ under 2, or under 5 if that zero is sharp. The strongest peak of energy loss can lie far higher. Over 8 eV ε₁ often grazes zero, so the plasmon can be many eV wide, and another zero could have counted. Its energy hasn't been tested against measurement."], "caution": "The crystal's structure or ground state is in some doubt; see the notes after the results.", "values": {"unscreened_plasma_energy_of_free_electrons_eV": 4.32, "least_unscreened_plasma_energy_over_polarisations_eV": 2.97, "polarisation_of_plasmon_and_onset": "along c", "lowest_plasmon_eV": 12.15, "interband_onset_eV": null, "reflectance_percent": {"450 nm": 47, "550 nm": 48, "633 nm": 48, "650 nm": 49}, "permittivity_at_633_nm": {"ε1": 5.2, "ε2": 16}, "dip_in_reflectance": {"wavelength_nm": 590, "reflectance_percent": 46}, "interband_ε2": {"0.5 eV": 45, "0.75 eV": 25, "1 eV": 14, "1.25 eV": 14, "1.5 eV": 19, "2 eV": 16, "3 eV": 11, "5 eV": 12}, "colour_CIELAB": {"L*": 75, "a*": -3, "b*": 0, "C*": 3}, "sunlight_absorbed_by_an_opaque_piece_percent": 48, "daylight_through_a_10_nm_film_percent": 25, "width_of_hyperbolic_range_eV": 0.0, "absorption_of_a_small_sphere_in_water_um2_per_um3": {"400 to 700 nm": 15, "700 to 1350 nm": 5.7}, "mean_interband_ε2_from_800_to_2500_nm": 20}, "structure": {"cell": {"a": 4.324, "c": 3.526}, "sites": [["Sc", "1a", 0, 0, 0], ["Rh", "2e", 0, 0.5, 0.5], ["Sn", "1c", 0.5, 0.5, 0]], "relaxed_in": "r²SCAN", "starting_structure": "a calculated one from the Open Quantum Materials Database"}, "ground_state": {"method": "r²SCAN", "program": "dft", "energy_above_hull_meV_per_atom": 63, "magnetic_order": "none"}, "notes_on_the_results": {"notes": ["The free electrons' plasma energy is 4.32 eV (3.0 across c and 6.2 along c). The plasmon is given for light polarised along c, where the crystal conducts best. That polarisation's ε₁ first rises through zero at 2.04 eV, but with an ε₂ of 11 that is too damped to count as a plasmon. The lowest zero that is sharp, or has little loss, is the plasmon at 12.15 eV.", "Up to 8 eV, the mean ε₂ of the transitions between bands has local peaks of 20 at 1.6 eV and 16 at 3.9 eV. For light polarised along c, the ε₂ of the transitions between bands is already over 1 at 0.3 eV, the lowest energy that is looked at, so no onset is given. A clear window, in which it stays under 1 just above the plasmon, is looked for only where the plasmon lies under 5 eV.", "At 633 nm, by axis, ε is 8.7 + 18i across c and −1.9 + 12i along c.", "Between 0.5 and 5 eV, a small sphere of it in water absorbs with its most prominent peak at 2.93 eV, where its cross-section for each volume is 23 μm² per μm³ and ε is 1.2 + 11i for the polarisation that absorbs most. By 5 eV that cross-section has risen further, to 46. The sphere's plasmon needs ε₁ near −3.5 and a small ε₂.", "From 0.97 eV to 2.03 eV, ε₁ is negative for one polarisation and positive for another, and that is the widest of several such stretches. But to count as hyperbolic it has to be larger in size than ε₂ in both, and no such range is 0.05 eV wide. Within that stretch it comes nearest at 1.18 eV, where ε is 11 + 13i across c and −12 + 15i along c.", "The remaining notes are on the crystal's structure and ground state.", "The crystal lies 63 meV per atom above another structure of this formula, one from OQMD in space group I4/mmm."]}, "run_times": {"this_property": ["r²SCAN single point with independent-particle optics (4 atoms, 864 k-points, 68 bands, k·p interpolation between the k-points): 29 s on 4 vCPUs (Intel Xeon)."]}}